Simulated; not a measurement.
{"material": "amorphous SiO₂/largely crystalline HfO₂ with an oxide layer of 50% Dy and 50% Gd, at 3.6×10¹⁴ cations/cm²", "family": "thinner and thicker dipole layers between amorphous silica and largely crystalline hafnia", "design": {"dopant": "Dy", "codopant": "Gd", "share": 50, "cations": 4}, "added_cations_1e14_per_cm2": {"Dy": 1.81, "Gd": 1.81}, "method": "Learned potentials made this structure. NEP89 quenched the two films, and PET-MAD relaxed them, and then, with every mass set to 25 u, melted the middle of the stack at 5000 K, held it at 3200 K for 4.5 ps, cooled it to 1400 K in 9 ps and then to 100 K, and relaxed it. r²SCAN in VASP at 420 eV (PAW, Γ point, dipole correction) then relaxed it for up to 12 steps, towards 0.12 eV/Å. Atoms tagged 0 stayed where the potentials put them, and those tagged 2 moved as one body. A threshold shift is the vacuum step of a blank, which is the same stack with a layer of HfO₂, less this stack's. The learned potential is poor for open 4f shells, so it melted Y in place of Dy, and only the DFT relaxation tells the two apart. There Dy is trivalent, with its 4f electrons held in the core, so their levels are left out of the gap. The learned potential is poor for open 4f shells, so it melted Y in place of Gd, and only the DFT relaxation tells the two apart. There Gd is trivalent, with its 4f electrons held in the core, so their levels are left out of the gap. Our DFT code has no PAW file of Eu, Gd or Yb with 4f in the core, so VASP calculated these cells. The undoped ones are our DFT code's. The blank's layer has as many cations as this one. What HSE06 adds to the blank is taken from a blank with eight. No cell was tested for whether bonds still join the silica to the hafnia.", "check_against_measurements": "At this dose the method failed its check. With La, Al and Y, mean shifts from the blank were 0.165 V off, where predicting no shift gives 0.166, though the three came out in the measured order. From the stack with no layer, which wasn't the check's zero, they were 0.05 V off. The measured values were interpolated or scaled from other doses, and the other elements and quantities are unchecked at this one. Measured with Dy alone, in other stacks: about −0.25 V from a 1 nm cap, of which an unknown share reached the interface (Van Elshocht et al., Journal of Vacuum Science and Technology B 27, 209, 2009). Measured with Gd alone, in other stacks: about −0.35 V from a cap of unknown dose, though +0.11 V without the gate's silicon overlayer (Caraveo-Frescas et al., Applied Physics Letters, 2012).", "limits": "There is no silicon channel, gate metal or fixed charge, and the layer was put at the interface by hand. The potentials have no explicit long-range electrostatics. PET-MAD's energies favour large dipoles more than r²SCAN's do, so it probably exaggerates differences between layers. The slab's free faces can set its gap. The melt's height is fixed by an assumed volume for each oxide, which the added thickness mostly repeats.", "note": "This is one small glass. Its step scatters from glass to glass by 0.6 to 1.2 V, depending on the layer, so only the mean of many is a prediction. A state's shares are of its weight inside VASP's PAW spheres, and another division would give other shares.", "caution": "Some of these results are doubtful; see the notes after them.", "zero_of_the_shifts": "The blank only adds HfO₂ to HfO₂, which should shift nothing, yet its vacuum step lies 0.21 ± 0.05 V from that of the stack with no layer, for an unknown cause. So the zero of these shifts is unsure by about that much, and those from the blank were mostly more negative than the measured ones.", "threshold_shift_of_all_cells_V": {"mean": -0.305, "standard_error": 0.072, "cells": 127, "mean_from_the_stack_with_no_layer": -0.09}, "r2SCAN": {"vacuum_step_hafnia_less_silica_eV": -1.921, "slab_gap_eV": 4.112, "highest_filled_state_shares": {"Si": 0.01, "O": 0.96, "Hf": 0.01, "Dy": 0.02, "Gd": 0.0}, "lowest_empty_state_shares": {"Si": 0.0, "O": 0.13, "Hf": 0.86, "Dy": 0.0, "Gd": 0.0}, "threshold_shift_V": 0.759, "largest_force_left_eV_per_angstrom": 0.106, "dopants": {"Dy": {"effective_coordination_number": 4.75, "oxygen_bond_angstrom": 2.23, "share_of_its_oxygens_on_Si": 0.55, "share_of_its_oxygens_on_Hf": 0.45}, "Gd": {"effective_coordination_number": 4.92, "oxygen_bond_angstrom": 2.289, "share_of_its_oxygens_on_Si": 0.3, "share_of_its_oxygens_on_Hf": 0.7}}, "Si_O_Si_bridges": 43, "oxygens_on_one_Si": 10, "O_O_bonds": 0}, "structure_from_the_learned_potentials": {"cell_angstrom": [10.5, 10.5, 28.0], "elements": "Si Si O O Si O O Si O Si Si Si O O O O Si Si O O O O Si O O O O O Si O Si O O O O O Si O Si O Si O O O O O O O O O Si O Si Si Si Si O Si O O O O O Si Si O O O O O O Si O Hf O Hf O O O O O O O O O Hf O Hf Hf O O O O O O Hf Hf O Hf Hf O O O O O O Hf Hf O Hf Hf Hf O O Hf O Hf O O Hf O Hf O O Hf Hf O Hf O O O O O O Hf O O O O Hf O Hf O O O O O Dy O Dy Gd O Gd O", "tags": "0110000100011010001011010101101001010110101110000001011100011110110101012221211111212112122112121111211222211121222122222222121122211122112211111111111111", "positions_angstrom": [[4.136, 7.156, 6.327], [7.616, 8.429, 13.108], [5.416, 3.611, 10.767], [8.192, 3.64, 8.645], [0.783, 10.255, 5.979], [3.46, 0.611, 9.011], [5.888, 6.121, 8.545], [3.908, 6.499, 11.549], [10.328, 5.417, 7.924], [1.398, 2.364, 6.472], [1.23, 7.497, 5.898], [1.21, 3.435, 13.438], [7.854, 7.712, 11.633], [1.045, 3.868, 6.048], [2.869, 2.79, 10.239], [9.166, 0.664, 8.844], [3.33, 0.616, 7.403], [4.938, 7.411, 8.942], [4.89, 6.093, 12.755], [4.761, 0.127, 6.864], [1.57, 10.172, 13.539], [5.668, 4.605, 14.902], [5.347, 4.935, 7.523], [8.315, 1.691, 13.681], [4.253, 4.158, 8.432], [10.461, 2.678, 12.726], [7.31, 9.97, 7.08], [1.163, 6.229, 9.955], [9.049, 6.879, 10.926], [4.71, 5.647, 6.208], [8.762, 3.776, 10.12], [0.608, 2.029, 7.853], [0.932, 1.259, 5.343], [1.064, 0.816, 10.125], [3.703, 7.352, 7.886], [3.43, 5.232, 10.683], [5.804, 9.42, 7.148], [10.062, 0.401, 15.462], [8.88, 2.89, 12.799], [8.168, 1.87, 6.698], [10.457, 1.6, 9.252], [9.794, 10.191, 6.575], [7.286, 7.212, 14.182], [3.179, 0.551, 11.648], [10.296, 6.825, 12.008], [0.265, 6.257, 5.454], [1.03, 7.616, 7.527], [5.348, 8.243, 6.08], [2.071, 10.156, 6.997], [5.714, 8.797, 8.652], [7.937, 3.423, 7.072], [10.18, 3.005, 10.017], [8.584, 0.428, 7.322], [2.648, 1.192, 10.276], [4.051, 3.887, 10.021], [1.238, 6.133, 11.602], [6.418, 3.913, 6.895], [10.377, 4.962, 6.361], [2.784, 7.264, 5.47], [4.571, 7.526, 10.501], [8.981, 9.163, 13.53], [8.071, 2.923, 11.35], [8.348, 4.324, 13.372], [0.256, 6.779, 8.692], [2.787, 0.688, 13.219], [8.701, 5.32, 10.595], [2.973, 2.084, 6.774], [9.52, 7.516, 9.479], [0.846, 8.879, 5.128], [1.41, 4.734, 12.435], [8.918, 4.305, 6.117], [5.683, 0.352, 13.778], [3.563, 0.306, 22.808], [10.182, 7.303, 21.345], [6.049, 2.054, 21.045], [8.588, 5.503, 18.685], [6.046, 5.553, 21.052], [5.188, 8.573, 16.378], [6.332, 9.461, 13.128], [7.379, 3.849, 18.533], [4.6, 7.181, 19.239], [7.398, 1.12, 17.57], [0.797, 9.052, 21.052], [7.776, 3.397, 15.91], [0.795, 5.554, 21.058], [8.282, 1.509, 15.63], [9.804, 2.1, 17.176], [2.27, 2.054, 22.437], [5.63, 0.085, 17.201], [8.811, 3.802, 22.813], [8.772, 2.059, 20.849], [7.488, 7.139, 19.153], [10.033, 7.29, 19.092], [3.525, 2.061, 20.853], [9.777, 0.268, 19.128], [10.182, 3.804, 21.342], [3.608, 2.173, 18.654], [1.365, 9.138, 16.432], [0.181, 9.225, 14.526], [8.588, 2.244, 18.792], [6.047, 9.053, 21.05], [10.422, 7.245, 15.139], [9.899, 3.838, 19.187], [3.523, 9.052, 20.856], [3.56, 3.803, 22.811], [8.769, 5.553, 20.856], [2.268, 5.552, 22.442], [0.456, 7.373, 17.094], [9.835, 5.519, 17.062], [8.569, 8.883, 18.858], [2.268, 9.052, 22.44], [0.412, 0.24, 17.312], [8.811, 0.306, 22.803], [8.81, 7.304, 22.815], [7.517, 9.052, 22.438], [6.731, 9.276, 18.23], [10.185, 0.304, 21.336], [6.37, 3.802, 22.863], [3.52, 5.553, 20.855], [7.519, 2.054, 22.433], [3.56, 7.303, 22.81], [4.935, 0.304, 21.338], [6.372, 0.306, 22.863], [1.12, 3.802, 22.869], [3.458, 5.499, 18.725], [7.517, 5.552, 22.44], [9.499, 8.97, 17.16], [6.016, 3.993, 16.809], [1.122, 0.305, 22.863], [1.12, 7.306, 22.872], [6.369, 7.304, 22.865], [2.401, 2.283, 13.493], [4.688, 0.451, 18.982], [2.326, 3.808, 18.607], [4.932, 3.803, 21.338], [8.771, 9.05, 20.855], [4.884, 2.239, 17.012], [0.834, 3.922, 14.938], [0.797, 2.055, 21.05], [4.932, 7.301, 21.339], [1.976, 1.388, 17.664], [5.93, 7.369, 17.822], [1.982, 6.225, 17.565], [4.765, 3.87, 19.16], [4.074, 0.116, 14.082], [6.456, 0.47, 15.27], [7.238, 5.982, 16.874], [6.072, 3.794, 12.758], [4.724, 5.691, 17.091], [0.794, 3.798, 17.143], [8.71, 5.628, 15.078], [2.48, 7.077, 12.121], [5.234, 6.708, 14.799], [5.732, 1.738, 13.024]]}, "structure_after_r2SCAN": {"cell_angstrom": [10.5, 10.5, 28.0], "elements": "Si Si O O Si O O Si O Si Si Si O O O O Si Si O O O O Si O O O O O Si O Si O O O O O Si O Si O Si O O O O O O O O O Si O Si Si Si Si O Si O O O O O Si Si O O O O O O Si O Hf O Hf O O O O O O O O O Hf O Hf Hf O O O O O O Hf Hf O Hf Hf O O O O O O Hf Hf O Hf Hf Hf O O Hf O Hf O O Hf O Hf O O Hf Hf O Hf O O O O O O Hf O O O O Hf O Hf O O O O O Dy O Dy Gd O Gd O", "tags": "0110000100011010001011010101101001010110101110000001011100011110110101012221211111212112122112121111211222211121222122222222121122211122112211111111111111", "positions_angstrom": [[4.136, 7.156, 6.327], [7.57, 8.426, 13.096], [5.383, 3.6, 10.772], [8.192, 3.64, 8.645], [0.783, 10.255, 5.979], [3.46, 0.611, 9.011], [5.888, 6.121, 8.545], [3.89, 6.473, 11.527], [10.328, 5.417, 7.924], [1.398, 2.364, 6.472], [1.23, 7.497, 5.898], [1.172, 3.416, 13.422], [7.837, 7.692, 11.637], [1.045, 3.868, 6.048], [2.844, 2.78, 10.23], [9.166, 0.664, 8.844], [3.33, 0.616, 7.403], [4.938, 7.411, 8.942], [4.868, 6.032, 12.724], [4.761, 0.127, 6.864], [1.55, 10.148, 13.559], [5.675, 4.59, 14.896], [5.347, 4.935, 7.523], [8.303, 1.652, 13.672], [4.253, 4.158, 8.432], [10.437, 2.649, 12.7], [7.31, 9.97, 7.08], [1.158, 6.233, 9.955], [9.039, 6.87, 10.924], [4.71, 5.647, 6.208], [8.758, 3.768, 10.116], [0.608, 2.029, 7.853], [0.932, 1.259, 5.343], [1.054, 0.802, 10.126], [3.703, 7.352, 7.886], [3.398, 5.225, 10.65], [5.804, 9.42, 7.148], [10.034, 0.368, 15.448], [8.855, 2.847, 12.776], [8.168, 1.87, 6.698], [10.456, 1.596, 9.25], [9.794, 10.191, 6.575], [7.209, 7.227, 14.179], [3.155, 0.549, 11.655], [10.284, 6.809, 12.009], [0.265, 6.257, 5.454], [1.03, 7.616, 7.527], [5.348, 8.243, 6.08], [2.071, 10.156, 6.997], [5.714, 8.797, 8.652], [7.937, 3.423, 7.072], [10.181, 3.003, 10.019], [8.584, 0.428, 7.322], [2.636, 1.18, 10.272], [4.026, 3.872, 10.01], [1.227, 6.116, 11.596], [6.418, 3.913, 6.895], [10.377, 4.962, 6.361], [2.784, 7.264, 5.47], [4.568, 7.513, 10.503], [8.937, 9.143, 13.545], [8.054, 2.896, 11.329], [8.333, 4.279, 13.358], [0.256, 6.779, 8.692], [2.757, 0.675, 13.222], [8.691, 5.307, 10.606], [2.973, 2.084, 6.774], [9.514, 7.511, 9.48], [0.846, 8.879, 5.128], [1.396, 4.713, 12.428], [8.918, 4.305, 6.117], [5.661, 0.353, 13.765], [3.537, 0.278, 22.741], [10.157, 7.276, 21.277], [6.023, 2.027, 20.977], [8.554, 5.484, 18.646], [6.021, 5.526, 20.984], [5.138, 8.581, 16.39], [6.304, 9.479, 13.083], [7.372, 3.82, 18.504], [4.587, 7.144, 19.196], [7.398, 1.079, 17.551], [0.772, 9.024, 20.985], [7.749, 3.347, 15.913], [0.769, 5.527, 20.99], [8.26, 1.471, 15.606], [9.797, 2.075, 17.136], [2.244, 2.027, 22.369], [5.624, 0.049, 17.18], [8.785, 3.775, 22.746], [8.746, 2.032, 20.781], [7.469, 7.124, 19.118], [10.007, 7.272, 19.05], [3.499, 2.034, 20.785], [9.77, 0.233, 19.078], [10.156, 3.776, 21.274], [3.6, 2.145, 18.592], [1.331, 9.112, 16.41], [0.143, 9.2, 14.514], [8.577, 2.222, 18.737], [6.022, 9.025, 20.982], [10.426, 7.225, 15.112], [9.88, 3.819, 19.14], [3.497, 9.024, 20.788], [3.535, 3.776, 22.743], [8.743, 5.525, 20.789], [2.243, 5.525, 22.374], [0.438, 7.354, 17.064], [9.813, 5.516, 17.041], [8.56, 8.855, 18.802], [2.243, 9.025, 22.372], [0.402, 0.219, 17.279], [8.786, 0.279, 22.736], [8.784, 7.276, 22.747], [7.492, 9.025, 22.37], [6.728, 9.244, 18.188], [10.16, 0.277, 21.268], [6.344, 3.775, 22.795], [3.494, 5.525, 20.787], [7.494, 2.027, 22.366], [3.534, 7.275, 22.742], [4.91, 0.277, 21.271], [6.346, 0.278, 22.795], [1.094, 3.775, 22.801], [3.445, 5.473, 18.675], [7.492, 5.525, 22.372], [9.474, 8.93, 17.099], [6.006, 3.972, 16.796], [1.097, 0.277, 22.795], [1.094, 7.278, 22.805], [6.344, 7.277, 22.798], [2.363, 2.268, 13.509], [4.689, 0.438, 18.952], [2.34, 3.779, 18.504], [4.906, 3.776, 21.27], [8.746, 9.022, 20.787], [4.892, 2.214, 16.988], [0.764, 3.916, 14.912], [0.772, 2.028, 20.982], [4.907, 7.274, 21.271], [1.97, 1.332, 17.648], [5.918, 7.355, 17.799], [1.956, 6.219, 17.561], [4.748, 3.848, 19.112], [4.054, 0.122, 14.083], [6.442, 0.442, 15.256], [7.206, 5.939, 16.884], [6.064, 3.794, 12.743], [4.706, 5.667, 17.061], [0.744, 3.796, 17.114], [8.669, 5.627, 15.046], [2.472, 7.051, 12.126], [5.13, 6.684, 14.79], [5.717, 1.75, 13.033]]}, "notes_on_the_results": {"known_limit": "Where our DFT code holds a lanthanide's 4f shell in the core, it uses pslibrary's PAW files with an added f projector. That projector was set by agreement with VASP, so a repeat in VASP isn't wholly independent. "}, "run_times": ["melt and quench of 2 cells with the learned potential PET-MAD, 64 runs (154 atoms): 1,922 to 4,210 s each on 4 vCPUs (AMD EPYC, Intel Xeon).", "r²SCAN relaxation in VASP, 128 runs (154 atoms): 624 to 10,352 s each on 16 vCPUs (AMD EPYC, Intel Xeon).", "HSE06 single point in VASP, 4 runs (154 atoms): 999 to 1,909 s each on 16 vCPUs (AMD EPYC, Intel Xeon)."]}